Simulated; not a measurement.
{"step": "SiF3I* → SiF2I* + F*", "face": "CsCl-type RuSi(110)", "about": "Part of a network of reactions for the thermal atomic layer deposition of RuSi on itself. The slab was cut from the crystal at rev-vdW-DF2's lattice (a = 2.931 Å), and is 6.3 Å thick, with its lowest 50% of atoms held and Ru and Si outermost. In rev-vdW-DF2 it had the lowest surface energy of 8 endings of 5 low-index faces that aren't polar, each in its smallest cell, at chemical potentials midway between those of the film's equilibria with its two neighbouring solids. In rev-vdW-DF2's tests of this slab with Cl, CO and an adatom, a finer k-mesh than the energies' moved an energy of adsorption by up to 0.03 eV (1.5%), a wider cell (where the site was the same) by 0.02 eV (1.1%), and more held layers by 0.04 eV (2.2%), where the percentages are of those energies' mean size. The film is taken to be this form of the crystal, though it may grow in another, or be amorphous.", "method": "Plane-wave PAW DFT in our DFT code. rev-vdW-DF2 made the structures and vibrations, from starts that learned potentials proposed, and r²SCAN+rVV10, optB88-vdW and RPBE are single points on those structures. optB88-vdW is close kin to rev-vdW-DF2, so their agreement shows little, and RPBE has no dispersion, so it binds large fragments too weakly. A star marks what is adsorbed. Each fragment is alone in its cell on a clean face, where a film that grows is crowded and rough. Energies are electronic, with no zero-point energy unless they say so. The slab is Ru32Si32, with its lowest 32 atoms held, in a cell of 0.97 nm² by 25 Å, with a dipole correction. Its k-mesh is 2×2 shifted for structures and 3×3 for energies, which are extrapolated from a Gaussian smearing of 0.2 eV. Each energy had a search for lower electronic states. rev-vdW-DF2's also tested for a magnet, and the other methods have spin only where it found one. Wavenumbers are with the slab held still, so by the reduced mass the stretch of a bond to one of its atoms is too low, by up to about half where that atom is much the lighter. Reactants and products are each at their lowest found, and apart, from runs that aren't among those timed here. For a metal complex that any cycle doses, a whole silane, H2, O2, O3 and N2O, that is only among the forms in which it lands from the gas. Free molecules and solids were relaxed in rev-vdW-DF2 too, in cells and meshes of their own, and each method has one cutoff for them and the slab. Atoms count as bonded within 1.22 times the sum of their covalent radii plus 0.1 Å, and hollows of different stacking aren't told apart.", "search": "The learned potential PET-MAD began 36 scans and 80 guesses with the bonds half made, and refined the lowest. Another learned potential climbed from 32 copies of the lowest tops. DFT tried 2 of the lowest paths, and a lower one may exist. Moves between sites and conformers are taken to be faster than the step. One calculator jumped between all these structures, which is the likely cause of any warning on its trajectory's energy.", "known_errors": ["Against 15 barriers of small molecules on Ru, Rh, Ir and NiAl, derived from measurements (three are those of functionals that match molecular beams, one of them RPBE), the mean absolute error was 0.41 eV (46% of the mean size) in rev-vdW-DF2, 0.50 (55%) in r²SCAN+rVV10, 0.35 (39%) in optB88-vdW and 0.16 (18%) in RPBE. On average rev-vdW-DF2 put the 7 from the gas 0.56 eV (77%) too low, the 5 splittings on the surface 0.29 eV (31%) too low and the 3 recombinations 0.28 eV (22%) too high. In rev-vdW-DF2, 29 differences between them of over 0.2 eV (0.87 on average) were 58% off, and 86% had the right sign. So rev-vdW-DF2 missed our pass mark (0.2 eV and 25%, with differences under 50% off and 85% right in sign). RPBE met it. Trends between faces are barely tested. No measured case had a halogen, a precursor or a large ligand, or was on Mo or a silicide.", "A random 162 steps were searched again on PET-MAD alone, about three times as hard and from another seed. In rev-vdW-DF2 its top was over 0.1 eV lower (about 14% of a typical barrier) in 24, and that much higher in 11. Only 10 of the lower ones were converged saddles that lead to the products, and those were at most 0.5 eV lower.", "As a test of the program alone, VASP made r²SCAN+rVV10 single points on the same structures for 1099 steps of smaller fragments without spin. Its barriers differed from our DFT code's by a mean 0.004 eV (0.6% of their mean size), and by at most 0.03."], "outcome": "On the lowest proposed path DFT couldn't converge this step's saddle, so the barrier is only an estimate, which may be too high or too low. The top is no stationary point: DFT relaxed it with its reacting coordinates held where PET-MAD's path was highest, and with springs on any other bond within the adsorbate that was about to part. ", "reaction_energy_eV": {"rev-vdW-DF2": -0.78, "r²SCAN+rVV10": -0.69, "optB88-vdW": -0.85, "RPBE": -0.62, "range": "0.23 eV, 31% of their mean size (0.16 eV without RPBE)", "signs": "agree"}, "in_rev-vdW-DF2": {"apart": {"SiF3I*": "I to 1 Ru", "F*": "F to 1 Si", "SiF2I*": "Si to 1 Ru; I to 1 Ru"}, "at_the_top": {"bonds_to_the_slab_Å": {"Si2–Ru(s)": [2.39], "Si2–Si(s)": [2.75], "F3–Si(s)": [1.83], "F4–Ru(s)": [2.4], "I5–Ru(s)": [2.77]}, "own_bonds_Å": {"F1–Si2": 1.61, "Si2–F4": 1.68, "Si2–I5": 3.01}, "bader_charge_e": -0.93, "bader_charges_e": {"F1": -0.84, "Si2": 1.83, "F3": -0.84, "F4": -0.84, "I5": -0.24}, "work_function_eV": {"clean": 5.14, "with_it": 5.43}, "d_band_centre_of_the_bonded_atoms_when_clean_eV": -1.33, "largest_move_of_a_slab_atom_Å": 0.31, "wavenumbers_cm-1": "80i 44 62 98 107 113 158 183 193 224 257 352 393 648 843", "structure_Å": "F1 0.00 0.00 3.82; Si2 -0.08 -0.08 2.22; F3 0.67 -2.37 1.51; F4 -1.40 -1.11 2.22; I5 2.87 -0.59 2.57; Si(s) 0.83 -1.39 -0.03; Ru(s) -0.08 0.97 0.07; Ru(s) -1.88 -1.27 -0.13; Ru(s) 3.31 -1.23 -0.10"}}, "notes": ["SiF3I* is taken as it lands from the gas, with no full bond from its Si to the slab. A form with one may be much lower, and may be the one in which it lands on another face.", "In RPBE the reactant lies above the free molecule at this structure, so that method's rates here mean little."], "run_times": ["a search for a fragment's poses with the learned potential PET-MAD (69 atoms): 308 s on 16 vCPUs (Intel Xeon).", "a search for a step's saddles with the learned potential PET-MAD (69 atoms): 2,133 s on 16 vCPUs (AMD EPYC).", "rev-vdW-DF2 search for a saddle and its ends in our DFT code, with the learned potential PET-MAD choosing the steps, 2 runs (69 atoms): 573 to 1,654 s each on 16 vCPUs (AMD EPYC, Intel Xeon).", "rev-vdW-DF2 relaxation of a slab in our DFT code (64 atoms): 22 s on 16 vCPUs (AMD EPYC).", "rev-vdW-DF2 single point on a slab in our DFT code, with a search for lower electronic states, 3 runs (64 to 69 atoms): 13 to 377 s each on 16 vCPUs (AMD EPYC, Intel Xeon).", "r²SCAN+rVV10 single point on a slab in our DFT code, with a search for lower electronic states, 2 runs (64 to 69 atoms): 79 to 115 s each on 16 vCPUs (AMD EPYC).", "optB88-vdW single point on a slab in our DFT code, with a search for lower electronic states, 2 runs (64 to 69 atoms): 22 to 50 s each on 16 vCPUs (AMD EPYC).", "RPBE single point on a slab in our DFT code, with a search for lower electronic states, 2 runs (64 to 69 atoms): 19 to 42 s each on 16 vCPUs (AMD EPYC, Intel Xeon).", "searches for saddles and their ends with a learned potential, and not DFT (69 atoms): 22 s on one shared H100.", "rev-vdW-DF2 force constants of an adsorbate by finite differences in our DFT code (69 atoms): 281 s on 16 vCPUs (AMD EPYC)."]}